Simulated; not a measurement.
{"formula": "SrCa3Pt8", "space_group": "R3m", "property": "orbital make-up of the electronic states", "method": {"name": "r²SCAN, with Löwdin's projections of the states", "program": "our DFT code", "known_error": "In our tests on 61 crystals, our DFT code and VASP agreed within 0.05 eV on a centre and 1 point on a share nine times in ten, but another choice of orbitals often changes a share by 10 to 60% of itself, and typically moves a centre by 0.1 eV, or by 0.3 for an early metal's d and 0.7 for a metal's p."}, "notes": ["Our DFT code projects the states on free atoms' orbitals, made orthogonal by Löwdin's method, and our own script averages over energy, so counts and shares are approximate.", "A shell's centre is the mean energy of the middle 80% of its filled states, over all its element's atoms, and its marks are the means around their 10% and 90% points. Its count includes its share of the bonds, so a formally empty shell has one too.", "Energies are from the Fermi level, and states are counted down to −12 eV. A shell may have gaps between its marks, so its centre is a mean and needn't be a level. Weight in a distant band can pull a mark far out, and the centre too.", "Densities of states are of both spins, and are converged to about 5%, except beside narrow peaks and in dips. Those at the Fermi level are averaged over about 0.1 eV, so beside a steep edge they take in its tail.", "The rest of the states lies in shells that aren't named, such as most elements' outer s, or in no orbital, as between the atoms. Most metals' empty p shells aren't projected on, so their neighbours' counts and shares take in part of that weight.", "The empty d shells of Sr and Ca are projected on for the shares, and not for the counts.", "The d shells of Sr and Ca are wide enough to take in part of the neighbours' states, so their weight at the Fermi level can be too high.", "These states are calculated without spin–orbit coupling, which would split Pt 5d."], "values": {"filled_shells": {"Pt 5d": {"electrons_per_atom": 9.2, "centre_eV": -3.37, "lower_mark_eV": -5.4, "upper_mark_eV": -1.4}}, "states_at_the_fermi_level_per_eV_per_atom": 0.65, "mean_states_per_eV_per_atom_in_ranges_from_the_fermi_level": {"−1.5 to 0 eV": 0.53, "−0.3 to 0 eV": 0.51, "0 to 0.3 eV": 0.71, "0 to 1.5 eV": 0.45}, "shares_at_the_fermi_level_percent": {"Pt 5d": 59, "Ca 3d": 9, "Sr 4d": 4, "the rest": 28}, "states_at_the_fermi_level_per_eV_per_atom_of_its_element": {"Sr 4d": 0.35, "Ca 3d": 0.23, "Pt 5d": 0.58}}, "structure": {"cell": {"a": 5.441, "c": 26.665}, "sites": [["Sr", "3a", 0, 0, 0], ["Ca", "3a", 0, 0, 0.1258], ["Ca", "3a", 0, 0, 0.4996], ["Ca", "3a", 0, 0, 0.6238], ["Pt", "3a", 0, 0, 0.3122], ["Pt", "3a", 0, 0, 0.8125], ["Pt", "9b", 0.1661, 0.8339, 0.3969], ["Pt", "9b", 0.1675, 0.8325, 0.8946]], "relaxed_in": "r²SCAN", "starting_structure": "a calculated one from the Alexandria database"}, "ground_state": {"method": "r²SCAN", "program": "our DFT code", "energy_above_hull_meV_per_atom": 4, "magnetic_order": "none"}, "notes_on_the_results": {"notes": ["Within 1.5 eV of the Fermi level the density of states, per eV and atom and averaged over about 0.1 eV, is highest (1.14) at −1.40 eV. Within 1.5 eV of the Fermi level it is lowest (0.25) at +0.65 eV."]}, "run_times": {"this_property": ["Our DFT code, r²SCAN single point with density of states, 2 runs (12 atoms, 8×8×8 k-mesh, 14×14×14 k-mesh for the density of states): 99 s to 1.8 min each on 16 vCPUs (AMD EPYC).", "Of these, the runs added for the analysis of the shells (methods run: r²SCAN) used 26 vCPU-minutes.", "Of these, the runs added for the analysis of the Fermi level (methods run: r²SCAN) used 29 vCPU-minutes.", "A calculation may also rest on runs that weren't added for it."]}}